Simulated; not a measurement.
{"formula": "Ce4PuS10", "space_group": "I4/m", "property": "orbital make-up of the electronic states", "method": {"name": "r²SCAN, with Löwdin's projections of the states", "program": "our DFT code", "known_error": "In our tests on 61 crystals, our DFT code and VASP agreed within 0.05 eV on a centre and 1 point on a share nine times in ten, but another choice of orbitals often changes a share by 10 to 60% of itself, and typically moves a centre by 0.1 eV, or by 0.3 for an early metal's d and 0.7 for a metal's p."}, "notes": ["Our DFT code projects the states on free atoms' orbitals, made orthogonal by Löwdin's method, and our own script averages over energy, so counts and shares are approximate.", "A shell's centre is the mean energy of the middle 80% of its filled states, over all its element's atoms, and its marks are the means around their 10% and 90% points. Its count includes its share of the bonds, so a formally empty shell has one too.", "In reality the 5f states of Pu are much changed by spin–orbit coupling and by correlation, which are left out, so their figures are only a rough guide.", "The shares of the highest filled and the lowest empty state are means over any states that are degenerate with them. Those within 0.3 eV can differ, since a flatter band nearby can outweigh that state.", "The rest of the states lies in shells that aren't named, such as most elements' outer s, or in no orbital, as between the atoms. Most metals' empty p shells aren't projected on, so their neighbours' counts and shares take in part of that weight.", "The d shells of Ce and Pu are wide enough to take in part of the neighbours' states, so their weight in the filled states can be too high.", "These states are calculated without spin–orbit coupling, which would split Ce 4f.", "The remaining notes are on the crystal's structure and ground state.", "r²SCAN leaves the 4f electron of trivalent Ce at the Fermi level, which can make an insulator a metal. A partly filled 4f shell has several states in r²SCAN, and a calculation can end in one that is up to 0.1 eV per atom above the lowest.", "A partly filled 5f shell has several states in r²SCAN, and a calculation can end in one that is up to 0.1 eV per atom above the lowest, with another gap and another ranking of the magnetic orders.", "r²SCAN puts the filled 5f levels of plutonium too high and the empty ones too low, so the real gap may be much wider than r²SCAN's.", "r²SCAN can choose the wrong magnetic order, or give one to a crystal that really has none."], "caution": "The crystal's structure or ground state is in some doubt; see the notes after the results.", "values": {"filled_shells": {"Ce 5d": {"electrons_per_atom": 2.0, "centre_eV": null, "lower_mark_eV": null, "upper_mark_eV": -0.7}, "Ce 4f": {"electrons_per_atom": 1.1, "centre_eV": -0.9, "lower_mark_eV": -2.3, "upper_mark_eV": -0.3}, "Pu 6d": {"electrons_per_atom": 2.3, "centre_eV": null, "lower_mark_eV": null, "upper_mark_eV": -1.0}, "Pu 5f": {"electrons_per_atom": 5.1, "centre_eV": -1.24, "lower_mark_eV": -2.3, "upper_mark_eV": -0.5}, "S 3p": {"electrons_per_atom": 4.4, "centre_eV": -2.0, "lower_mark_eV": -3.5, "upper_mark_eV": -0.4}}, "shares_within_0.3_eV_of_the_valence_band_top_percent": {"S 3p": 66, "Ce 4f": 16, "Pu 5f": 10, "Ce 5d": 4, "Pu 6d": 1, "the rest": 2}, "shares_within_0.3_eV_of_the_conduction_band_bottom_percent": {"Ce 4f": 86, "Pu 5f": 11, "S 3p": 2, "Ce 5d": 1, "the rest": 1}, "shares_of_the_highest_filled_state_percent": {"S 3p": 67, "Pu 5f": 17, "Ce 4f": 9, "Ce 5d": 6, "the rest": 2}, "shares_of_the_lowest_empty_state_percent": {"Pu 5f": 69, "Ce 4f": 24, "S 3p": 4, "Ce 5d": 2, "the rest": 1}}, "structure": {"cell": {"a": 10.319, "c": 6.577}, "sites": [["Ce", "8h", 0.2003, 0.3996, 0], ["Pu", "2a", 0, 0, 0], ["S", "4d", 0, 0.5, 0.25], ["S", "16i", 0.0993, 0.1977, 0.2487]], "relaxed_in": "r²SCAN", "starting_structure": "a calculated one from the Alexandria database"}, "ground_state": {"method": "r²SCAN", "program": "our DFT code", "energy_above_hull_meV_per_atom": 43, "magnetic_order": "antiferromagnetic", "kind_of_order_is_decided_in_this_method": false}, "notes_on_the_results": {"notes": ["Part of Ce 5d lies far down, among the s bands, which pull its lower mark down to −11.6 eV, and can pull its centre too, which comes out at −3.76 eV, so neither is given as a value.", "Part of Pu 6d lies far down, among the s bands, which pull its lower mark down to −11.7 eV, and can pull its centre too, which comes out at −4.80 eV, so neither is given as a value.", "Energies are from the valence-band top, and states are counted down to −12 eV, or −17 for Ce 5d, Pu 6d and S 3p. A shell may have gaps between its marks, so its centre is a mean and needn't be a level. Weight in a distant band can pull a mark far out, and the centre too.", "The remaining notes are on the crystal's structure and ground state.", "The ground state's moments on plutonium are the spins alone, without the orbital moments that spin–orbit coupling brings. The real moments on plutonium, and their order, may be quite different, or they may vanish.", "The magnetic order is undecided, since the orders that were compared may have ended in different structures or states.", "Its Ce comes out tetravalent, with no moment, which is doubtful in a compound without N, O, F or Cl: in our tests Ce was trivalent in all 30 such compounds that had a gap and a measured structure, though most of their formulas ask for that. So the real crystal, if it exists, may have moments on Ce, and then a narrower gap or none, whatever the method's usual error."]}, "run_times": {"this_property": ["Our DFT code, r²SCAN single point with density of states (30 atoms, 48 k-points, 320-point k-mesh for the density of states, spin-polarised): 12 min on 16 vCPUs (Intel Xeon)."]}}